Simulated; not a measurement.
{"formula": "YPt5Al", "space_group": "P4/mmm", "property": "Bader charges", "method": {"name": "r²SCAN, with Bader's analysis of the density", "program": "our DFT code", "known_error": "In our tests on over 100 crystals, our DFT code's and VASP's mean charges of an element differed by 0.01 e in the median, and by about 0.3 e at most, in perchlorates, where our DFT code's match a calculation with all the electrons."}, "notes": ["Sites are numbered by element in the order of the structure's list, and are given only where an element's atoms differ by 0.05 e or more.", "A Bader charge is not an oxidation state: in a salt it's usually smaller, and in an alloy it also counts how the atoms share the space.", "Our own script averages the atoms' charges, and gives any maximum of the density on a bond between two like atoms of a non-metal or metalloid to those atoms.", "Electrons between the atoms, as in an electride, count as an atom's unless the density has a maximum there.", "The values leave out spin–orbit coupling."], "values": {"mean_charges_e": {"Y": 1.8, "Pt": -0.81, "Al": 2.23}, "charges_of_unlike_sites_e": {"Pt1": -0.63, "Pt2": -0.85}, "mean_basin_volumes_Å3": {"Y": 12.2, "Pt": 20.3, "Al": 4.3}}, "structure": {"cell": {"a": 4.027, "c": 7.271}, "sites": [["Y", "1a", 0, 0, 0], ["Pt", "1c", 0.5, 0.5, 0], ["Pt", "4i", 0, 0.5, 0.2932], ["Al", "1d", 0.5, 0.5, 0.5]], "relaxed_in": "r²SCAN", "starting_structure": "a calculated one from the Alexandria database"}, "ground_state": {"method": "r²SCAN", "program": "our DFT code", "energy_above_hull_meV_per_atom": 65, "magnetic_order": "none"}, "run_times": {"this_property": ["Our DFT code, r²SCAN single point with Bader charges (7 atoms, 720 k-points): 26 s on 4 vCPUs (Intel Xeon)."]}}